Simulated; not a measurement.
{"formula": "Sr2MgH6", "space_group": "P-3m1", "property": "surface energy and band edges", "of": {"face": "(1 0 -1 0)", "termination": "H, with Sr at 0.09 Å beneath it as cut"}, "method": {"name": "r²SCAN on a slab, with HSE06 for the band edges that are marked so", "program": "dft", "known_error": "In our tests on ten faces, ionisation energies were on average 0.4 eV off in HSE06 and 0.8 in r²SCAN, and up to 1.1 and 1.7 too low (MgO), and seven faces' affinities 0.3 and 0.4 eV off on average, and up to 0.9 and 1.2; the surface energy is untested."}, "notes": ["The band edges are the crystal's own, and leave out the face's states in the gap.", "The cut breaks 34.9 Sr–H (2.56 to 2.74 Å) bonds per nm², for the two new faces together.", "The slab is bare and stoichiometric. A learned potential (PET-OMat) chose its cut and starting positions, from which r²SCAN relaxed it, with its middle held. A reconstruction may have been missed.", "The remaining notes are on the crystal's structure and ground state.", "The gap in r²SCAN is typically 20 to 30% too narrow, by our tests."], "caution": "Some of these results are doubtful; see the notes after them.", "values": {"surface_energy_J_per_m2": 0.74, "ionisation_energy_eV": 3.22, "electron_affinity_eV": -0.09, "ionisation_energy_hse06_eV": 3.55, "electron_affinity_hse06_eV": -0.17, "gap_at_face_eV": 2.44, "empty_surface_states_below_conduction_bottom_eV": 0.86, "tensile_surface_stress_averaged_over_directions_N_per_m": 0.0, "outer_atoms_move_out_from_slab_middle_A": {"H": 0.03}}, "structure": {"cell": {"a": 5.471, "c": 4.187}, "sites": [["Sr", "2d", "1/3", "2/3", 0.2636], ["Mg", "1a", 0, 0, 0], ["H", "6i", 0.1767, 0.8233, 0.7652]], "relaxed_in": "r²SCAN", "starting_structure": "a calculated one from the Materials Project", "slab": {"atoms": 45, "thickness_A": 23.7, "surface_cell": {"a": 4.19, "b": 5.47, "gamma": 90.0}}}, "ground_state": {"method": "r²SCAN", "program": "dft", "energy_above_hull_meV_per_atom": 5, "magnetic_order": "none"}, "notes_on_the_results": {"notes": ["The lowest of the face's empty states lies only 0.77 eV under the vacuum level, and so may reach well outside the face."]}, "run_times": {"this_property": ["The learned potential PET-OMat, first guess at the structure, which DFT may not use (9 atoms): 7 s on 4 vCPUs (AMD EPYC).", "The learned potential PET-OMat, screening and relaxations of candidate slabs, 3 runs (at most 128 atoms): from 71 s (1 face) to 11 min (12 faces) on 16 vCPUs (AMD EPYC), summing to 13 min.", "r²SCAN relaxation in a fixed cell (27 atoms, 9 k-points, cell with vacuum, 4 steps): 13 s on 4 vCPUs (AMD EPYC).", "r²SCAN relaxation in a fixed cell, 5 runs (cell with vacuum): from 9 s (45 atoms, 9 k-points, 4 steps) to 12 s (54 atoms, 9 k-points, 3 steps) on 16 vCPUs (AMD EPYC), summing to 52 s.", "r²SCAN single point, 9 runs: from 4 s (9 atoms, 96 k-points) to 17 s (36 atoms, 9 k-points, cell with vacuum) on 4 vCPUs (AMD EPYC), summing to 93 s.", "r²SCAN single point, 3 runs (cell with vacuum): from 7 s (36 atoms, 16 k-points) to 14 s (54 atoms, 16 k-points) on 16 vCPUs (AMD EPYC), summing to 33 s.", "r²SCAN single point with band energies, 3 runs (cell with vacuum): from 11 s (45 atoms, 16 k-points, bands at 12 k-points) to 29 s (54 atoms, 16 k-points, bands at 26 k-points) on 16 vCPUs (AMD EPYC), summing to 58 s.", "r²SCAN single point with band energies, 2 runs (9 atoms, bands at 1 k-point): 4 s (80 k-points) and 5 s (60 k-points) on 4 vCPUs (AMD EPYC).", "HSE06 single point with band energies (9 atoms, 60 k-points, bands at 2 k-points): 9 s on 16 vCPUs (AMD EPYC).", "HSE06 single point, 3 runs (9 k-points, cell with vacuum): from 13 s (27 atoms) to 23 s (36 atoms) on 16 vCPUs (AMD EPYC), summing to 54 s.", "Together these used 4.6 vCPU-hours.", "These runs were for 3 cuts of its faces together."]}}